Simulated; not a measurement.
{"formula": "CsCuPdF5", "space_group": "Imma", "property": "relaxed structure and formation energy", "method": {"name": "r²SCAN+U (U = 3 eV on Cu)", "program": "dft", "known_error": "On oxides, oxysalts and halides of mono- and divalent Cu in our tests, each left out of the fit of its elements' energies, it missed measured formation enthalpies by 0.02 eV per atom on average. Its competing phases and elements may have used any of our builds. Put on one zero, their energies agreed within 0.13 meV per atom in nine of ten, but about one magnetic run in fifty ended in another state."}, "notes": ["A learned potential took the relaxation's first steps, and DFT finished it. No distortion of lower symmetry was looked for, except any that an order of spins or orbitals brings, so the crystal may be unstable against one.", "The hull is built from a list of measured and predicted phases of these elements, in the same method. Most of those were relaxed by a learned potential and then loosely by DFT, which in a few left the potential's cell as it was.", "The energies of the metals with a U, and of O₂, F₂ and Cl₂, each have a shift that is fitted to measured formation enthalpies.", "A label such as F1 counts that element's sites, in the structure's order.", "The formation energy is relative to bcc Cs, Cu's fitted energy, fcc Pd (ferromagnetic in r²SCAN, unlike the real metal; the moments lower that metal by about 10 meV per Pd atom) and F₂'s fitted energy.", "Our list of phases has no other structure of this formula, so none was compared.", "In our tests on five chlorides and bromides, the gap in r²SCAN with a U was up to 1.5 eV too narrow. We have tested no fluoride, whose gap may be several eV too narrow.", "r²SCAN+U can choose the wrong magnetic order, or give one to a crystal that really has none.", "Where Cu is beyond divalent, the gap and the moments can be false: r²SCAN with a U gave both to LaCuO₃, whose films are paramagnetic metals (Wang et al., arXiv:2504.07369, 2025)."], "caution": "Some of these results are doubtful; see the notes after them.", "values": {"formation_energy_eV_per_atom": -2.041, "energy_above_hull_meV_per_atom": 10, "band_gap_eV": 0.78, "gap_is_direct": true, "least_direct_gap_eV": 0.78, "density_g_per_cm3": 4.98, "volume_Å3_per_atom": 16.57, "magnetic_order": "antiferromagnetic", "kind_of_order_is_decided_in_this_method": true, "net_moment_μB_per_formula_unit": 0.0, "dimensions_of_bonding": 3, "is_polar": false, "nearest_neighbours_Å": {"Cu–F": 1.94, "Pd–F": 1.97, "Cs–F": 2.91}, "neighbours": {"Cs": "11 F (4 at 2.91 and 7 at 3.37 to 3.61 Å) [4 more F at 4.01 Å]", "Cu": "6 F (2 at 1.94 and 4 at 2.07 Å) [CuF₆ octahedron, angles 84 to 96°]", "Pd": "4 F at 1.97 Å [PdF₄ square]", "F1": "2 Cu at 1.94 Å (142° apart) and 3 Cs (2 at 3.40 and 1 at 3.61 Å)", "F2": "1 Pd at 1.97 Å, 1 Cu at 2.07 Å (Pd–F–Cu 131°) and 2 Cs at 2.91 and 3.37 Å"}, "shortest_distances_of_other_pairs_Å": {"Pd–Pd": 3.36, "Cu–Cu": 3.66, "Cu–Pd": 3.67, "Cs–Cu": 3.99}, "lowest_mixture_of_other_formulas": [{"formula": "CsPdF3", "space_group": "Pm-3m", "share_of_atoms": 0.625, "formation_energy_eV_per_atom": -2.154, "structure_is_from": "the Materials Project"}, {"formula": "CuF2", "space_group": "P2_1/c", "share_of_atoms": 0.375, "formation_energy_eV_per_atom": -1.878, "structure_is_from": "the Materials Project"}], "energy_above_that_mixture_meV_per_atom": 10}, "structure": {"cell": {"a": 6.719, "b": 7.315, "c": 10.791}, "sites": [["Cs", "4e", 0, 0.25, 0.6066], ["Cu", "4a", 0, 0, 0], ["Pd", "4c", 0.25, 0.25, 0.25], ["F", "4e", 0, 0.25, 0.9412], ["F", "16j", 0.2282, 0.0597, 0.1218]], "relaxed_in": "r²SCAN+U (U = 3 eV on Cu)", "before_relaxation": {"source": "a calculated one, made by putting other elements into a structure from the Materials Project or the Crystallography Open Database and relaxing it with the learned potential PET-OMat", "space_group": "Imma", "cell": {"a": 6.632, "b": 7.564, "c": 10.842}, "sites": [["Cs", "4e", 0, 0.25, 0.6134], ["Cu", "4a", 0, 0, 0], ["Pd", "4c", 0.25, 0.25, 0.25], ["F", "4e", 0, 0.25, 0.9391], ["F", "16j", 0.2327, 0.063, 0.1216]]}}, "notes_on_the_results": {"notes": ["Through its 6 F, Cu shares corners with 2 Cu (Cu–F–Cu 142°) and 4 Pd. Through its 4 F, Pd shares corners with 4 Cu. That count leaves out Cs.", "Occupations of the d shells' natural orbitals, out of 1 for each spin, with U = 3 eV on Cu: Cu, majority 1.00 × 2, 0.99 × 3 and minority 1.00 × 3, 0.99, 0.19.", "The electrons with a U may settle in several states, and this is the lowest that a search found in this cell.", "The band gap is direct, at Γ."]}, "run_times": {"relaxation_and_ground_state": ["The learned potential PET-MAD, first guess at the structure, which DFT may not use (16 atoms): 21 s on 4 vCPUs (Intel Xeon).", "r²SCAN+U single point, 9 runs (16 atoms): from 12 s to 33 s (both of those: 45 k-points, spin-polarised) on 4 vCPUs (Intel Xeon), summing to 3.2 min.", "r²SCAN+U single point, 10 runs (spin-polarised): from 13 s (32 atoms, 24 k-points, light settings) to 28 s (64 atoms, 12 k-points, light settings) on 16 vCPUs, summing to 3.0 min.", "r²SCAN+U search for the lowest filling of the orbitals, 2 runs (16 atoms, 16 k-points, spin-polarised, light settings): 24 to 74 s each on 4 vCPUs (Intel Xeon).", "r²SCAN+U relaxation, 2 runs (16 atoms, 72 k-points, spin-polarised): 11 s (2 steps) and 22 s (7 steps) on 16 vCPUs.", "r²SCAN+U single point with band energies, 2 runs (16 atoms, 144 k-points, spin-polarised): 14 s (bands at 5 k-points) and 60 s (bands at 154 k-points) on 16 vCPUs (AMD EPYC).", "Together these used 97 vCPU-minutes."]}}